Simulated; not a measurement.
{"material": "amorphous SiO₂/largely crystalline HfO₂ with an oxide layer of 75% Pr and 25% Ba", "family": "dipole layers between amorphous silica and largely crystalline hafnia", "design": {"dopant": "Ba", "codopant": "Pr", "share": 75}, "added_cations_1e14_per_cm2": {"Ba": 1.81, "Pr": 5.44}, "method": "Learned potentials made this structure. NEP89 quenched the two films, and PET-MAD relaxed them, and then, with every mass set to 25 u, melted the middle of the stack at 5000 K, held it at 3200 K for 4.5 ps, cooled it to 1400 K in 9 ps and then to 100 K, and relaxed it. r²SCAN in our DFT code at 500 eV (PAW, Γ point, dipole correction) then relaxed it for up to 12 steps, towards 0.12 eV/Å. Atoms tagged 0 stayed where the potentials put them, and those tagged 2 moved as one body. The undoped stacks' and crystalline oxides' values were calculated beforehand in our DFT code, with the same PAW files. A threshold shift is the vacuum step of a blank, which is the same stack with a layer of HfO₂, less this stack's. The learned potential is poor for open 4f shells, so it melted La in place of Pr, and only the DFT relaxation tells the two apart. There Pr is trivalent, with its 4f electrons held in the core, so their levels are left out of the gap.", "check_against_measurements": "This method missed its check: for six elements, differences between mean shifts were 0.32 V off, where 0.25 was allowed and predicting no change gives 0.44. That supports a large change's direction, and not its size. The other quantities are unchecked. No measured shift was compared for Ba. No measured shift was compared for Pr.", "limits": "There is no silicon channel, gate metal or fixed charge, and the layer was put at the interface by hand. The potentials have no explicit long-range electrostatics. PET-MAD's energies favour large dipoles more than r²SCAN's do, so it probably exaggerates differences between layers. The slab's free faces can set its gap. The melt's height is fixed by an assumed volume for each oxide, which the added thickness mostly repeats.", "note": "This is one small glass. Its step scatters from glass to glass by 0.6 to 1.2 V, depending on the layer, so only the mean of many is a prediction. A state's shares are as our DFT code divides it among the atoms, and another division would give other shares.", "caution": "Some of these results are doubtful; see the notes after them.", "zero_of_the_shifts": "The blank only adds HfO₂ to HfO₂, which should shift nothing, yet its vacuum step lies 0.26 ± 0.05 V from that of the stack with no layer, for an unknown cause. So the zero of these shifts is unsure by about that much, and those from the blank were mostly more negative than the measured ones.", "threshold_shift_of_all_cells_V": {"mean": -0.905, "standard_error": 0.081, "cells": 128, "mean_from_the_stack_with_no_layer": -0.641}, "r2SCAN": {"vacuum_step_hafnia_less_silica_eV": -0.222, "slab_gap_eV": 4.034, "highest_filled_state_shares": {"O": 0.94, "Si": 0.0, "Hf": 0.05, "Ba": 0.0, "Pr": 0.0}, "lowest_empty_state_shares": {"O": 0.65, "Si": 0.19, "Hf": 0.03, "Ba": 0.03, "Pr": 0.1}, "threshold_shift_V": -1.706, "largest_force_left_eV_per_angstrom": 0.112, "dopants": {"Ba": {"effective_coordination_number": 5.6, "oxygen_bond_angstrom": 2.722, "share_of_its_oxygens_on_Si": 0.62, "share_of_its_oxygens_on_Hf": 0.54}, "Pr": {"effective_coordination_number": 5.76, "oxygen_bond_angstrom": 2.439, "share_of_its_oxygens_on_Si": 0.52, "share_of_its_oxygens_on_Hf": 0.66}}, "Si_O_Si_bridges": 39, "oxygens_on_one_Si": 18, "O_O_bonds": 0}, "structure_from_the_learned_potentials": {"cell_angstrom": [10.5, 10.5, 30.0], "elements": "O O O O Si O O Si Si Si O O Si O O O O Si Si O O O O O Si Si O Si O O O O O Si Si Si O Si Si Si Si O O O O O O Si O O O O O O O O O O Si Si Si O O Si O O Si O O O Si O O O O O Hf O O Hf O O O O Hf O O O O O O O Hf O Hf O Hf O O Hf O O Hf Hf Hf Hf O Hf Hf O O Hf O O Hf O O O O O O Hf Hf O Hf O O O O O Hf Hf Hf O O Hf O Hf O O Hf O O O Ba O Pr Pr O O O Pr Pr Pr O Ba Pr O O O O O O", "tags": "1011010000011000100100010110010101111111100011011001010111101110100100012111122221221221111122111222111211122112121221212111211212122222122112221111111111111111111", "positions_angstrom": [[2.483, 6.356, 10.7], [8.428, 9.501, 7.594], [0.871, 2.15, 9.959], [10.426, 8.263, 16.571], [6.46, 1.243, 6.118], [6.669, 4.536, 14.489], [7.334, 5.438, 5.835], [0.918, 10.482, 6.632], [5.293, 10.36, 8.362], [8.407, 6.592, 6.293], [3.147, 2.494, 6.201], [8.432, 9.725, 18.451], [6.014, 8.929, 10.849], [2.041, 4.934, 6.171], [6.105, 4.55, 8.084], [6.341, 0.931, 7.71], [5.273, 10.191, 10.014], [0.314, 2.493, 8.445], [7.405, 8.448, 8.29], [2.149, 9.991, 10.251], [0.814, 1.424, 7.354], [8.409, 8.034, 5.463], [5.873, 8.886, 7.901], [4.834, 5.637, 9.73], [0.693, 5.272, 7.039], [4.726, 3.51, 11.905], [9.086, 0.244, 16.066], [3.574, 0.929, 6.246], [9.287, 2.164, 8.838], [4.966, 3.088, 10.322], [3.861, 0.274, 7.722], [3.461, 2.746, 12.459], [2.281, 0.068, 5.734], [0.864, 9.443, 9.485], [3.25, 5.248, 17.2], [7.941, 5.797, 17.307], [6.131, 2.976, 12.56], [1.032, 6.464, 9.885], [9.855, 1.39, 10.17], [7.38, 3.724, 13.298], [3.94, 8.923, 14.35], [7.872, 6.982, 7.785], [10.147, 10.115, 5.683], [5.003, 0.852, 5.448], [6.624, 9.336, 12.254], [0.478, 7.96, 10.022], [0.218, 3.897, 7.704], [9.897, 2.339, 12.889], [3.285, 8.515, 15.792], [9.927, 5.966, 6.268], [1.153, 6.205, 8.266], [4.866, 7.742, 11.157], [7.592, 0.254, 5.457], [2.788, 8.796, 13.197], [3.555, 4.084, 8.212], [9.136, 1.833, 11.52], [4.423, 5.164, 12.143], [8.129, 4.771, 12.241], [9.751, 5.264, 12.147], [6.264, 4.364, 6.453], [4.1, 6.322, 10.946], [10.043, 10.311, 10.005], [10.454, 5.486, 10.67], [4.898, 4.13, 9.125], [10.493, 3.882, 12.724], [6.743, 2.852, 6.003], [3.355, 4.049, 6.586], [9.818, 6.532, 13.091], [0.94, 9.397, 7.836], [4.732, 4.597, 5.897], [8.635, 9.6, 5.985], [7.273, 8.407, 9.919], [4.603, 9.644, 22.737], [4.194, 9.204, 18.445], [1.903, 0.313, 16.358], [3.478, 4.224, 20.915], [6.201, 0.789, 17.772], [7.372, 0.898, 24.496], [2.074, 9.643, 22.531], [0.832, 2.645, 24.119], [7.372, 7.9, 24.508], [5.222, 5.957, 19.859], [7.372, 4.393, 24.503], [4.928, 4.399, 24.545], [2.515, 2.036, 16.929], [4.928, 7.893, 24.548], [4.607, 2.647, 22.732], [8.618, 7.821, 20.931], [5.995, 2.931, 19.766], [1.404, 5.455, 19.487], [6.261, 1.932, 16.021], [0.507, 0.125, 18.84], [6.077, 2.645, 24.125], [9.85, 9.644, 22.74], [9.706, 1.161, 17.697], [7.871, 1.868, 18.264], [5.45, 3.744, 16.084], [4.93, 0.897, 24.548], [7.323, 6.153, 22.548], [6.075, 9.644, 24.129], [8.274, 8.912, 14.499], [7.624, 6.866, 18.504], [8.564, 8.814, 16.625], [0.827, 6.145, 24.121], [7.875, 2.69, 20.22], [7.829, 9.553, 20.346], [8.725, 0.879, 20.924], [3.489, 7.895, 23.016], [6.071, 6.146, 24.129], [6.722, 4.749, 17.243], [5.314, 7.999, 14.41], [8.736, 7.897, 23.03], [1.794, 4.739, 16.754], [7.322, 9.646, 22.544], [3.21, 6.079, 20.181], [4.606, 6.147, 22.729], [10.184, 4.399, 24.55], [8.198, 4.574, 20.781], [2.125, 7.898, 24.495], [4.457, 10.469, 14.047], [9.852, 6.148, 22.736], [0.44, 4.206, 18.321], [4.074, 2.698, 19.718], [3.549, 0.911, 20.787], [3.492, 4.396, 23.013], [9.919, 2.795, 19.44], [6.189, 0.236, 19.78], [2.078, 2.648, 22.531], [2.084, 2.632, 18.949], [2.125, 4.392, 24.488], [4.57, 9.552, 20.301], [3.494, 0.895, 23.014], [8.74, 4.397, 23.028], [10.185, 0.896, 24.548], [9.854, 2.649, 22.736], [0.83, 9.643, 24.12], [6.452, 9.688, 16.571], [8.742, 0.896, 23.025], [2.125, 0.893, 24.484], [3.358, 7.974, 20.874], [7.041, 6.37, 20.419], [2.076, 6.152, 22.535], [10.183, 7.893, 24.552], [7.327, 2.651, 22.542], [0.404, 9.259, 14.237], [3.248, 6.615, 18.087], [5.234, 7.628, 16.974], [1.853, 8.943, 17.68], [9.37, 5.112, 17.502], [8.481, 2.579, 13.769], [6.162, 8.318, 20.505], [7.318, 7.126, 13.62], [0.917, 1.388, 20.647], [2.895, 0.455, 12.13], [3.612, 2.913, 15.488], [2.271, 4.583, 14.068], [6.779, 0.23, 14.313], [7.735, 6.872, 16.049], [4.092, 4.044, 17.918], [4.196, 5.555, 15.891], [4.293, 1.453, 17.971], [0.433, 2.553, 16.917], [0.563, 1.33, 13.258]]}, "structure_after_r2SCAN": {"cell_angstrom": [10.5, 10.5, 30.0], "elements": "O O O O Si O O Si Si Si O O Si O O O O Si Si O O O O O Si Si O Si O O O O O Si Si Si O Si Si Si Si O O O O O O Si O O O O O O O O O O Si Si Si O O Si O O Si O O O Si O O O O O Hf O O Hf O O O O Hf O O O O O O O Hf O Hf O Hf O O Hf O O Hf Hf Hf Hf O Hf Hf O O Hf O O Hf O O O O O O Hf Hf O Hf O O O O O Hf Hf Hf O O Hf O Hf O O Hf O O O Ba O Pr Pr O O O Pr Pr Pr O Ba Pr O O O O O O", "tags": "1011010000011000100100010110010101111111100011011001010111101110100100012111122221221221111122111222111211122112121221212111211212122222122112221111111111111111111", "positions_angstrom": [[2.501, 6.388, 10.697], [8.428, 9.501, 7.594], [0.859, 2.205, 9.972], [10.398, 8.6, 16.52], [6.46, 1.243, 6.118], [6.654, 4.812, 14.439], [7.334, 5.438, 5.835], [0.918, 10.482, 6.632], [5.293, 10.36, 8.362], [8.407, 6.592, 6.293], [3.147, 2.494, 6.201], [8.418, 10.175, 18.351], [6.035, 8.992, 10.838], [2.041, 4.934, 6.171], [6.105, 4.55, 8.084], [6.341, 0.931, 7.71], [5.31, 10.241, 9.998], [0.314, 2.493, 8.445], [7.405, 8.448, 8.29], [2.183, 10.116, 10.206], [0.814, 1.424, 7.354], [8.409, 8.034, 5.463], [5.873, 8.886, 7.901], [4.813, 5.66, 9.685], [0.693, 5.272, 7.039], [4.725, 3.602, 11.924], [9.064, 0.586, 15.972], [3.574, 0.929, 6.246], [9.287, 2.164, 8.838], [4.992, 3.134, 10.354], [3.861, 0.274, 7.722], [3.413, 2.908, 12.439], [2.281, 0.068, 5.734], [0.905, 9.511, 9.495], [3.184, 5.695, 17.074], [7.89, 6.173, 17.212], [6.119, 3.091, 12.62], [1.053, 6.512, 9.88], [9.842, 1.436, 10.197], [7.356, 3.915, 13.308], [3.922, 9.164, 14.26], [7.872, 6.982, 7.785], [10.147, 10.115, 5.683], [5.003, 0.852, 5.448], [6.658, 9.414, 12.227], [0.547, 8.021, 10.022], [0.218, 3.897, 7.704], [9.861, 2.477, 12.886], [3.243, 8.822, 15.703], [9.927, 5.966, 6.268], [1.153, 6.205, 8.266], [4.904, 7.79, 11.114], [7.592, 0.254, 5.457], [2.78, 8.963, 13.11], [3.555, 4.084, 8.212], [9.108, 1.935, 11.52], [4.487, 5.264, 12.123], [8.103, 4.922, 12.211], [9.725, 5.388, 12.13], [6.264, 4.364, 6.453], [4.129, 6.38, 10.91], [10.072, 10.358, 10.046], [10.443, 5.575, 10.658], [4.898, 4.13, 9.125], [10.469, 4.01, 12.716], [6.743, 2.852, 6.003], [3.355, 4.049, 6.586], [9.815, 6.675, 13.053], [0.94, 9.397, 7.836], [4.732, 4.597, 5.897], [8.635, 9.6, 5.985], [7.287, 8.429, 9.913], [4.558, 10.136, 22.596], [4.204, 9.694, 18.305], [1.954, 0.671, 16.206], [3.463, 4.729, 20.782], [6.14, 1.165, 17.636], [7.327, 1.39, 24.356], [2.03, 10.134, 22.39], [0.787, 3.136, 23.978], [7.327, 8.392, 24.367], [5.18, 6.497, 19.655], [7.327, 4.885, 24.362], [4.884, 4.89, 24.404], [2.448, 2.396, 16.819], [4.884, 8.384, 24.407], [4.563, 3.138, 22.591], [8.573, 8.3, 20.79], [5.942, 3.42, 19.668], [1.373, 5.882, 19.339], [6.207, 2.274, 15.877], [0.525, 0.554, 18.687], [6.032, 3.137, 23.984], [9.806, 10.136, 22.599], [9.638, 1.549, 17.588], [7.793, 2.283, 18.131], [5.384, 4.088, 16.057], [4.885, 1.389, 24.407], [7.278, 6.645, 22.406], [6.031, 10.136, 23.988], [8.285, 9.205, 14.441], [7.604, 7.326, 18.351], [8.54, 9.164, 16.564], [0.782, 6.637, 23.98], [7.822, 3.163, 20.076], [7.786, 10.039, 20.239], [8.71, 1.356, 20.786], [3.444, 8.386, 22.875], [6.027, 6.637, 23.988], [6.657, 5.144, 17.19], [5.308, 8.277, 14.391], [8.691, 8.388, 22.889], [1.733, 5.195, 16.604], [7.277, 10.138, 22.402], [3.166, 6.559, 20.031], [4.561, 6.639, 22.588], [10.14, 4.89, 24.409], [8.138, 5.059, 20.618], [2.08, 8.39, 24.354], [4.413, 10.705, 13.895], [9.807, 6.64, 22.594], [0.42, 4.62, 18.186], [4.027, 3.175, 19.612], [3.486, 1.38, 20.648], [3.447, 4.888, 22.872], [9.863, 3.232, 19.299], [6.149, 0.719, 19.672], [2.034, 3.139, 22.39], [2.029, 3.087, 18.836], [2.081, 4.884, 24.347], [4.531, 10.026, 20.174], [3.449, 1.387, 22.873], [8.695, 4.889, 22.887], [10.14, 1.388, 24.407], [9.81, 3.14, 22.595], [0.786, 10.134, 23.98], [6.431, 10.029, 16.473], [8.698, 1.388, 22.884], [2.08, 1.385, 24.344], [3.298, 8.46, 20.722], [7.003, 6.856, 20.287], [2.031, 6.643, 22.394], [10.138, 8.385, 24.411], [7.283, 3.142, 22.401], [0.357, 9.295, 14.122], [3.166, 7.087, 17.935], [5.21, 7.982, 16.912], [1.846, 9.35, 17.569], [9.318, 5.494, 17.385], [8.454, 2.757, 13.765], [6.125, 8.798, 20.392], [7.305, 7.364, 13.595], [0.866, 1.863, 20.519], [2.72, 0.682, 12.16], [3.546, 3.318, 15.409], [2.259, 4.975, 13.97], [6.731, 0.465, 14.243], [7.688, 7.21, 15.936], [4.018, 4.531, 17.855], [4.181, 5.942, 15.79], [4.284, 1.961, 17.841], [0.397, 2.929, 16.787], [0.527, 1.439, 13.202]]}, "notes_on_the_results": {"known_limit": "Where our DFT code holds a lanthanide's 4f shell in the core, it uses pslibrary's PAW files with an added f projector. That projector was set by agreement with VASP, so a repeat in VASP isn't wholly independent. "}, "run_times": ["melt and quench of 2 cells with the learned potential PET-MAD, 64 runs (163 atoms): 4,009 to 5,451 s each on 4 vCPUs (AMD EPYC).", "r²SCAN relaxation in our DFT code, 128 runs (163 atoms): 138 to 1,197 s each on 16 vCPUs (AMD EPYC, Intel Xeon).", "HSE06 single point in our DFT code, 4 runs (163 atoms): 580 to 788 s each on 16 vCPUs (AMD EPYC)."]}